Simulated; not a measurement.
{"formula": "C2H5ClZn", "space_group": "Pbca", "property": "relaxed structure and formation energy", "method": {"name": "r²SCAN+rVV10", "program": "dft", "known_error": "On molecular and organic crystals with hydrogen in our tests, none with a Hubbard U, it put 14 formation energies 0.1 eV per atom below their measured enthalpies, and made volumes 5% too small, on average. Its competing phases and elements may have used any of our builds. Put on one zero, their energies agreed within 0.13 meV per atom in nine of ten, but about one magnetic run in fifty ended in another state."}, "notes": ["The hull is built from a list of measured and predicted phases of these elements, in the same method. Most of those were relaxed by a learned potential and then loosely by DFT, which in a few left the potential's cell as it was.", "The formation energy leaves out zero-point energy, which matters with so much hydrogen.", "An organic compound can lie far above the hull and still keep, since its bonds change only over high barriers.", "The groups are judged by their atoms' distances, and leave out bonds to metals.", "A label such as C1 counts that element's sites, in the structure's order.", "The formation energy is relative to hcp Zn, graphite, H₂ molecules and Cl₂ molecules.", "Our list of phases has no other structure of this formula, so none was compared.", "The gap in r²SCAN+rVV10 is typically 20 to 30% too narrow, by our tests."], "values": {"formation_energy_eV_per_atom": -0.313, "energy_above_hull_meV_per_atom": 103, "cohesive_energy_eV_per_atom": 3.66, "band_gap_eV": 3.98, "gap_is_direct": false, "least_direct_gap_eV": 4.03, "density_g_per_cm3": 2.24, "volume_Å3_per_atom": 10.71, "magnetic_order": "none", "covalent_groups_of_non_metals_per_formula_unit": {"C2H5": 1}, "dimensions_of_bonding": 2, "is_polar": false, "nearest_neighbours_Å": {"C–H": 1.09, "Zn–C": 1.94, "Zn–Cl": 2.32}, "neighbours": {"Zn": "1 C at 1.94 Å and 3 Cl (1 at 2.32, 1 at 2.52 and 1 at 2.57 Å) [ZnCCl₃, with angles of 91 to 142°]", "C1": "2 H at 1.09 Å (107° apart), 1 C at 1.53 Å and 1 Zn at 1.94 Å (C–C–Zn 113°)", "C2": "3 H (2 at 1.09 and 1 at 1.10 Å) and 1 C at 1.53 Å", "H1, H2, H3, H4 and H5": "1 C at 1.09 to 1.10 Å", "Cl": "3 Zn (1 at 2.32, 1 at 2.52 and 1 at 2.57 Å)"}, "shortest_distances_of_other_pairs_Å": {"Zn–Zn": 3.9}, "lowest_mixture_of_other_formulas": [{"formula": "CH4", "space_group": "I-43m", "share_of_atoms": 0.694, "formation_energy_eV_per_atom": -0.258, "structure_is_from": "the Materials Project"}, {"formula": "ZnCl2", "space_group": "P4_2/nmc", "share_of_atoms": 0.167, "formation_energy_eV_per_atom": -1.424, "structure_is_from": "the Materials Project"}, {"formula": "C", "share_of_atoms": 0.083}, {"formula": "Zn", "share_of_atoms": 0.056}], "energy_above_that_mixture_meV_per_atom": 103}, "measured": ["Measured at 140 K: a = 5.932 Å, b = 21.843 Å and c = 6.380 Å (Guerrero et al., Organometallics, 2006; COD 4074951). The relaxed volume is 6.7% smaller. In the measured cell, the relaxed fractional coordinates put every atom but H within 0.12 Å of its measured place, and every H within 0.32 Å. A measured place of H is often rough, above all where it was found with X-rays, which hardly see H and put it too near the atom that it is bonded to.", "Measured: volume 11.48 Å³/atom (140 K, diffraction)."], "structure": {"cell": {"a": 5.883, "b": 21.255, "c": 6.166}, "sites": [["Zn", "8c", 0.183, 0.1899, 0.0163], ["C", "8c", 0.1102, 0.1036, 0.9398], ["C", "8c", 0.248, 0.5556, 0.0642], ["H", "8c", 0.071, 0.5977, 0.5261], ["H", "8c", 0.0685, 0.5583, 0.0201], ["H", "8c", 0.1311, 0.0977, 0.7649], ["H", "8c", 0.1962, 0.0074, 0.0316], ["H", "8c", 0.2407, 0.0625, 0.2394], ["Cl", "8c", 0.1019, 0.2071, 0.4211]], "relaxed_in": "r²SCAN+rVV10", "before_relaxation": {"source": "a measured one from the Crystallography Open Database", "space_group": "Pbca", "cell": {"a": 5.932, "b": 21.843, "c": 6.38}, "sites": [["Zn", "8c", 0.1765, 0.1896, 0.0317], ["C", "8c", 0.1062, 0.1064, 0.9439], ["C", "8c", 0.2463, 0.5578, 0.0496], ["H", "8c", 0.0506, 0.598, 0.5243], ["H", "8c", 0.0909, 0.5651, 0.0158], ["H", "8c", 0.125, 0.1035, 0.7933], ["H", "8c", 0.2107, 0.0179, 0.0004], ["H", "8c", 0.2338, 0.0598, 0.1988], ["Cl", "8c", 0.0907, 0.2111, 0.4148]]}}, "notes_on_the_results": {"notes": ["DFT reaches this structure both by itself and after a learned potential has taken the relaxation's first steps. No distortion of lower symmetry was looked for, except any that an order of spins or orbitals brings, so the crystal may be unstable against one.", "Its volume ends 7% smaller than in the measured structure from which it began. The calculation leaves out thermal and zero-point expansion.", "Through its 1 C and 3 Cl, Zn shares corners with 6 Zn (Zn–Cl–Zn 107 to 110°).", "The strongest bonds, judged by their lengths, form layers, and the shortest contact between those is H–H at 2.35 Å. Between atoms other than H it is C–C at 3.84 Å.", "The relaxed crystal is itself among the listed phases, and the Materials Project or the COD lists a sample in its space group.", "No moments survive from a start with parallel spins.", "The band gap is indirect, from a point near k = (0.01, 0, 0.33) to Γ. The least direct gap lies at Γ. Here k is in the reciprocal axes of the conventional cell."]}, "run_times": {"relaxation_and_ground_state": ["The learned potential PET-MAD, first guess at the structure, which DFT may not use (72 atoms): 23 s on 4 vCPUs (AMD EPYC).", "r²SCAN+rVV10 single point, 2 runs (72 atoms, 12 k-points, spin-polarised): 14 to 15 s each on 16 vCPUs (AMD EPYC).", "r²SCAN+rVV10 relaxation, 4 runs (72 atoms): from 12 s (12 k-points, 3 steps) to 25 s (12 k-points, 10 steps) on 16 vCPUs (AMD EPYC), summing to 76 s.", "r²SCAN+rVV10 single point with band energies, 3 runs (72 atoms, 16 k-points): from 13 s (bands at 11 k-points) to 24 s (bands at 44 k-points) on 16 vCPUs (AMD EPYC), summing to 57 s.", "Together these used 45 vCPU-minutes."]}}